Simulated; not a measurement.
{"formula": "Y7ScO12", "space_group": "C2/c", "property": "effective masses", "method": {"name": "r²SCAN without spin–orbit coupling or phonons, as the bare bands' conductivity masses, averaged over each edge's carriers at 300 K", "program": "The DFT code and BoltzTraP2 26.3.1", "known_error": "We have no test on bands as narrow as its holes', whose masses depend strongly on the functional, and whose real carriers often hop as small polarons, while in our tests the electrons' masses of 12 semiconductors were 8% off HSE06's."}, "notes": ["A carrier's mass is the harmonic mean over directions.", "The distance to the next band is the least at one k-point, among the states within 0.1 eV of the edge.", "Coordinates of k are in the reciprocal axes of the conventional cell.", "The remaining notes are on the crystal's structure and ground state.", "The gap in r²SCAN is typically 20 to 30% too narrow, by our tests."], "structure": {"cell": {"a": 14.833, "b": 10.518, "c": 10.51, "beta": 134.84}, "sites": [["Y", "4a", 0, 0, 0], ["Y", "4e", 0, 0.2203, 0.25], ["Y", "4e", 0, 0.7117, 0.25], ["Y", "8f", 0.216, 0.2514, 0.7176], ["Y", "8f", 0.2461, 0.4981, 0.5302], ["Sc", "4b", 0, 0.5, 0], ["O", "8f", 0.0903, 0.3738, 0.4571], ["O", "8f", 0.1003, 0.1314, 0.7436], ["O", "8f", 0.1262, 0.364, 0.0338], ["O", "8f", 0.1314, 0.1403, 0.2296], ["O", "8f", 0.1356, 0.41, 0.7628], ["O", "8f", 0.1408, 0.1008, 0.5104]], "relaxed_in": "r²SCAN", "starting_structure": "an ordered model of a disordered alloy, made by putting other elements into a structure from the Materials Project or the Crystallography Open Database and relaxing it with the learned potential PET-OMat"}, "values": {"electron_mass_mₑ": 0.67, "electron_masses_by_direction_mₑ": {"at 5° from the normal to the ab plane": 0.65, "along b": 0.66, "at 5° from a": 0.69}, "electron_density_of_states_mass_mₑ": 0.64, "effective_density_of_conduction_states_at_300_K_per_cm3": 1.3e+19, "conduction_bottom_at": "Γ", "distance_to_the_next_conduction_band_eV": 0.49, "hole_mass_mₑ": 5.0, "hole_masses_by_direction_mₑ": {"along b": 4.7, "at 10° from the normal to the ab plane": 4.8, "at 10° from a": 5.8}, "hole_density_of_states_mass_mₑ": 12, "effective_density_of_valence_states_at_300_K_per_cm3": 1.1e+21, "valence_top_at": "near k = (0.35, 0, −0.05)", "distance_to_the_next_valence_band_eV": 0.0}, "ground_state": {"method": "r²SCAN", "program": "dft", "energy_above_hull_meV_per_atom": 14, "magnetic_order": "none"}, "notes_on_the_results": {"notes": ["The valence band comes within 0.02 eV of its top at Γ too."]}, "run_times": {"this_property": ["r²SCAN single point with band energies, 6 runs (40 atoms, 24 k-points): from 9 s (bands at 1 k-point) to 75 s (bands at 320 k-points) on 16 vCPUs (AMD EPYC), summing to 4.5 min.", "BoltzTraP2, band interpolation and Boltzmann transport (40 atoms, 16 bands, 503 irreducible k-points): 6 s on 4 vCPUs (Intel Xeon).", "Together these used 72 vCPU-minutes."]}}